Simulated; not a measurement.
{"series": "CH3NC(CH3)NC*, on the clean faces of conductors", "what_changes": "the face", "about": "These values are gathered from the members' own records, and the series may have further members that aren't given here. A pair of members is compared in the methods that have both. The methods disagree on it if two put it in opposite orders, each by more than any stated margin, and it's otherwise too close to tell if one is within that margin. Signs are counted likewise. A percentage is null where the mean size is within the margin. Agreement between methods doesn't show that they're right.", "quantities": [{"quantity": "the energy of 4 CH4(g) + 2 NH3(g) → CH3NC(CH3)NC* + 8 H2(g), in eV", "methods_and_checks": ["Plane-wave PAW DFT. rev-vdW-DF2 made the structures and vibrations, from starts that learned potentials proposed, and r²SCAN+rVV10, optB88-vdW and RPBE are single points on those structures. optB88-vdW is close kin to rev-vdW-DF2, so their agreement shows little, and RPBE has no dispersion, so it binds large fragments too weakly. A star marks what is adsorbed. Each fragment is alone in its cell on a clean face, where a film that grows is crowded and rough. Energies are electronic, with no zero-point energy unless they say so. Against 9 binding energies of H, O and small molecules on Ru, Rh and Ir, derived from measurements, the mean absolute error was 0.33 eV (29% of the mean size) in rev-vdW-DF2, 0.49 (43%) in r²SCAN+rVV10, 0.33 (29%) in optB88-vdW and 0.29 (25%) in RPBE. In rev-vdW-DF2, all of them were too strong. RPBE's error is mostly that of NH₃ and two alkanes, which it binds too weakly or not at all. In rev-vdW-DF2, 7 differences between them of over 0.2 eV (0.61 on average) were 25% off, and 100% had the right sign. So rev-vdW-DF2 missed our pass mark (0.2 eV and 25%, with differences under 50% off and 85% right in sign). Trends between faces are barely tested. No measured case had a halogen, a precursor or a large ligand, or was on Mo or a compound."], "members": [{"member": "Co(0001)", "rev-vdW-DF2": 4.3, "r²SCAN+rVV10": 5.23, "optB88-vdW": 4.19, "RPBE": 6.23}, {"member": "CoSi(100)", "rev-vdW-DF2": 4.5, "r²SCAN+rVV10": 5.12, "optB88-vdW": 4.38, "RPBE": 6.22}, {"member": "Cu(111)", "rev-vdW-DF2": 5.67, "r²SCAN+rVV10": 6.17, "optB88-vdW": 5.54, "RPBE": 7.39}, {"member": "Ir(111)", "rev-vdW-DF2": 3.84, "r²SCAN+rVV10": 4.29, "optB88-vdW": 3.82, "RPBE": 5.77}, {"member": "Ni(111)", "rev-vdW-DF2": 4.15, "r²SCAN+rVV10": 4.86, "optB88-vdW": 4.04, "RPBE": 6.04}, {"member": "NiAl(110)", "rev-vdW-DF2": 4.82, "r²SCAN+rVV10": 5.48, "optB88-vdW": 4.68, "RPBE": 6.54}, {"member": "Rh(111)", "rev-vdW-DF2": 3.89, "r²SCAN+rVV10": 4.37, "optB88-vdW": 3.82, "RPBE": 5.82}, {"member": "RhAl(110)", "rev-vdW-DF2": 4.62, "r²SCAN+rVV10": 5.33, "optB88-vdW": 4.5, "RPBE": 6.26}, {"member": "Ru(0001)", "rev-vdW-DF2": 3.69, "r²SCAN+rVV10": 4.17, "optB88-vdW": 3.65, "RPBE": 5.64}, {"member": "Ru(10-15)", "rev-vdW-DF2": 3.16, "r²SCAN+rVV10": 3.66, "optB88-vdW": 3.16, "RPBE": 5.28}], "agreement": {"margin": 0.05, "all methods but RPBE": {"on_each_member's_sign": {"agree": 10, "disagree": 0}, "on_each_pair's_order": {"agree": 43, "disagree": 1, "too_close_to_tell": 1}}, "all methods": {"on_each_member's_sign": {"agree": 10, "disagree": 0}, "on_each_pair's_order": {"agree": 41, "disagree": 1, "too_close_to_tell": 3}}, "r²SCAN+rVV10 against rev-vdW-DF2": {"on_each_member's_sign": {"agree": 10, "disagree": 0}, "on_each_pair's_order": {"agree": 43, "disagree": 1, "too_close_to_tell": 1}, "mean_difference": 0.604, "mean_absolute_difference_as_percent_of_the_mean_size": 14.2, "mean_absolute_difference_in_changes_between_members_as_percent_of_their_mean_size": 21.1}, "optB88-vdW against rev-vdW-DF2": {"on_each_member's_sign": {"agree": 10, "disagree": 0}, "on_each_pair's_order": {"agree": 44, "disagree": 0, "too_close_to_tell": 1}, "mean_difference": -0.086, "mean_absolute_difference_as_percent_of_the_mean_size": 2.0, "mean_absolute_difference_in_changes_between_members_as_percent_of_their_mean_size": 7.1}, "RPBE against rev-vdW-DF2": {"on_each_member's_sign": {"agree": 10, "disagree": 0}, "on_each_pair's_order": {"agree": 41, "disagree": 0, "too_close_to_tell": 4}, "mean_difference": 1.85, "mean_absolute_difference_as_percent_of_the_mean_size": 43.5, "mean_absolute_difference_in_changes_between_members_as_percent_of_their_mean_size": 21.0}}}]}